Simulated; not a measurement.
{"formula": "Cu2CdSnS4", "space_group": "I-42m", "property": "effective masses", "method": {"name": "r²SCAN without spin–orbit coupling or phonons, as the bare bands' conductivity masses, averaged over each edge's carriers at 300 K", "program": "The DFT code and BoltzTraP2 26.3.1"}, "notes": ["A carrier's mass is the harmonic mean over directions.", "The distance to the next band is the least at one k-point, among the states within 0.1 eV of the edge.", "A density-of-states mass gives the effective density of states at 300 K, and can lie under the conductivity mass where a band isn't parabolic.", "The remaining notes are on the crystal's structure and ground state.", "The ground state's two gaps alone don't show whether spin–orbit coupling has inverted the bands.", "r²SCAN puts Cu's and Ag's filled d levels too high, so such a compound's gap is typically 0.6 to 1.1 eV too narrow, and can close."], "caution": "Some of these results are doubtful; see the notes after them.", "values": {"electron_mass_mₑ": 0.1, "electron_masses_by_direction_mₑ": {"in the ab plane": 0.11, "along c": 0.083}, "electron_density_of_states_mass_mₑ": 0.087, "effective_density_of_conduction_states_at_300_K_per_cm3": 6.4e+17, "conduction_bottom_at": "Γ", "distance_to_the_next_conduction_band_eV": 1.9, "hole_mass_mₑ": 0.9, "hole_masses_by_direction_mₑ": {"in the ab plane": 0.86, "along c": 1.0}, "hole_density_of_states_mass_mₑ": 1.7, "effective_density_of_valence_states_at_300_K_per_cm3": 5.8e+19, "valence_top_at": "Γ", "distance_to_the_next_valence_band_eV": 0.0}, "structure": {"cell": {"a": 5.583, "c": 10.879}, "sites": [["Cu", "4d", 0, 0.5, 0.25], ["Cd", "2a", 0, 0, 0], ["Sn", "2b", 0, 0, 0.5], ["S", "8i", 0.2415, 0.2415, 0.3603]], "relaxed_in": "r²SCAN", "starting_structure": "a calculated one from the Materials Project"}, "ground_state": {"method": "r²SCAN", "program": "dft", "energy_above_hull_meV_per_atom": 6, "magnetic_order": "none"}, "notes_on_the_results": {"notes": ["The gap of these bands, 0.29 eV, is well under HSE06's with spin–orbit coupling, 1.06, so a light band's mass is probably too light."], "on_the_method": {"known_error": "These bands' gap is far from HSE06's, which our tests don't cover, and a light band's mass can then be off by a factor of two or more."}}, "run_times": {"this_property": ["r²SCAN single point with band energies, 3 runs (8 atoms, 147 k-points): from 15 s (bands at 46 k-points) to 24 s (bands at 86 k-points) on 4 vCPUs, summing to 63 s.", "r²SCAN single point with band energies, 3 runs (8 atoms, 147 k-points): from 13 s (bands at 320 k-points) to 18 s (bands at 257 k-points) on 16 vCPUs, summing to 47 s.", "BoltzTraP2, band interpolation and Boltzmann transport (8 atoms, 4 bands, 515 irreducible k-points): 23 s on 4 vCPUs (AMD EPYC).", "Together these used 18 vCPU-minutes."]}}